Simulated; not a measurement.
{"film": "amorphous In–Zn oxide (In:Zn = 1:5)", "defect": "one H in an oxygen vacancy", "method": "Plane-wave PAW DFT in VASP 6.6.1, with the potentials In_d, Ga_d_GW, Zn, O and H, at 450 eV, in a periodic amorphous cell of about 72 metal atoms, made self-consistent at the one k-point (¼, ¼, ¼). Each run begins with a rough one in PBEsol, which in a charged cell gives a BRMIX warning, as it starts from neutral atoms. Every run is a single point at a structure that r²SCAN relaxed in our DFT code, in a cell that a learned potential had quenched. A defect's structure is a minimum from a search about one site. It needn't be the lowest there, nor its charge the stable one. The cell has one defect for about 100 O, and a uniform background cancels any charge. Its O are matched to the perfect film's by the least movement, which also names any vacant site, and a distance from the defect is from the nearest of that site and its H. r²SCAN and LAK are meta-GGAs, and HSE06 is a screened hybrid. A quadrupole coupling, as NMR sees it, is C_Q = eQV_zz/h, where V_zz is the largest principal value in size of the electric field gradient at the nucleus, with the atoms at rest and no spin. η is that tensor's asymmetry, from 0 to 1, and near 1 the sign of C_Q means little. Q is 2.85783 for ²H, −25.58 for ¹⁷O, 772 for ¹¹⁵In, 107 for ⁷¹Ga and 122 for ⁶⁷Zn, in mb (Pyykkö, Mol. Phys. 116, 1328, 2018), the last good to 8%. The cores are frozen, so their polarisation is left out. The atoms described are any H, any hydroxyl's O, the nearest metal to any H on metal and, where electrons are trapped, the nearby metal or pair of metals whose spheres gain most s electrons in r²SCAN. Beside an H, those must also match the metals that hold the electrons in our DFT code. If that leaves no O or no metal, the most changed one is added, which is that within 4 Å whose 1s level the defect moves most, up or down. In, Ga and Zn count as bonded to O within 2.65, 2.35 and 2.5 Å, and to H within 2.45, 2.2 and 2.25, and H to O within 1.3.", "film's_making": "The film is modelled by 6 cubic, periodic and stoichiometric cells of 150 atoms, with no surface and no hydrogen of their own. A learned potential cooled each from a melt, at 30 K/ps from 1,900 to 700 K, at no pressure. Most compositions were cooled more slowly, but those like this one then tend to crystallise. 2 more of this film's cells were dropped for beginning to crystallise. r²SCAN relaxed the cells to zero pressure, though a cube keeps a shear stress of about 1 GPa, and aged them: it put a vacancy (neutral, and +2) or a proton at each O, or a hydride beside each metal atom, relaxed, undid that and relaxed again, and kept any form that was over 0.04 eV lower with no O–O or metal–metal bond. A wider search can still find lower ones. A sputtered or ALD film isn't made so, and its structure may differ.", "known_errors": "Against PySCF's r²SCAN with all electrons in 11 small molecules, the gradients at In, Ga and Zn were on average 10 to 12% too small with the usual potentials, and 2 to 4% with semicore ones, which free the next s and p shells. With either they were about 4% too small at O, and 3% too large at H. In four cells of amorphous InGaZnO₄, semicore potentials raised In's by 10%, Ga's by 9% and Zn's by 4%. No value here is corrected for that. In five defects' cells with the usual potentials, a cutoff of 600 eV or four k-points moved an element's in r²SCAN by under 1% on average. No larger cell was tried, and no second code has repeated a film.", "lab_check": "Against seven measured couplings of Zn, Ga and O in crystalline oxides and hydroxides, r²SCAN's median miss was 20%, which misses our bar of 15%, LAK's 20% and HSE06's 18%. r²SCAN's were 20 to 26% too small at three Ga, 43% at the one Zn, and up to 17% too large at three O. With semicore potentials, which we tried afterwards, its median miss was 18%. We found none at In or H, or in a film.", "series": "Quadrupole couplings: single H atoms in oxygen vacancies in amorphous In–Zn oxide (In:Zn = 1:5)", "cell": {"name": "cell 6, site 72", "atoms_with_no_defect": "In12 Zn60 O78", "side_Å": 12.22, "film's_density_g/cm³": 5.92}, "charge": "+1", "hydrogen_is": "H on metal", "metals_about_the_vacant_site_in_the_perfect_film": "In2Zn", "atoms_within_4_Å_of_the_defect_or_described_below,_by_their_numbers_in_this_cell,_xyz_in_Å": "the vacant site: 0.18 0.24 -0.45; H 149: 0.00 0.00 0.00; Zn 21: -1.44 0.81 0.53; In 2: 1.79 -0.82 0.34; In 8: -0.64 -1.00 -2.47; O 139: 0.86 -2.13 -1.36; O 144: -1.67 0.80 -2.43; O 137: 2.49 1.24 0.76; Zn 30: 1.16 2.67 0.60; O 91: -0.96 2.69 0.41; O 94: -1.33 0.45 2.51; Zn 62: -0.43 -2.91 -0.08; O 113: -1.47 -2.18 1.35; Zn 15: -0.40 -1.30 2.72; O 85: 1.30 -0.31 -3.31; O 108: 1.56 -1.15 2.46; O 127: -1.93 -2.17 -1.29; Zn 25: -3.02 -1.39 0.17; In 5: 1.72 1.69 -3.04; Zn 31: -1.37 3.11 -1.49; O 123: -3.39 0.52 0.17; O 109: 0.39 3.12 -2.45; O 78: 3.52 -0.89 -0.87; Zn 52: -0.43 2.06 3.17; Zn 28: 2.98 -1.27 -2.71; O 140: 3.46 1.87 -1.99", "nuclei": [{"nucleus": "²H of atom 149", "is": "an H on metal", "neighbours_(and_how_many_O_each_metal_has)": "Zn at 1.74 Å (3 O), In at 2.00 Å (5 O); nearest O at 2.67 and 2.87 Å", "C_Q_MHz": {"r²SCAN": 0.055, "LAK": 0.056, "HSE06": 0.057}, "η": {"r²SCAN": 0.17, "LAK": 0.17, "HSE06": 0.17}}, {"nucleus": "¹⁷O of atom 139", "is": "the most changed O within 4 Å", "neighbours_(and_how_many_O_each_metal_has)": "Zn at 1.98 Å (4 O), Zn at 2.02 Å (4 O), In at 2.18 Å (5 O), In at 2.34 Å (5 O)", "from_the_defect_Å": 2.62, "in_the_perfect_film": "Zn at 1.95 Å (4 O), Zn at 1.96 Å (4 O), In at 2.22 Å (6 O), In at 2.44 Å (6 O)", "moved_from_there_Å": 0.16, "in_the_perfect_film_in_r²SCAN": {"C_Q_MHz": -2.14, "η": 0.39}, "C_Q_MHz": {"r²SCAN": -2.32, "LAK": -2.25, "HSE06": -2.35}, "η": {"r²SCAN": 0.87, "LAK": 0.87, "HSE06": 0.91}}, {"nucleus": "⁶⁷Zn of atom 21", "is": "the nearest metal to an H on metal", "neighbours": "O at 1.94, 2.00 and 2.01 Å; H at 1.74 Å; nearest metal Zn at 2.74 Å", "from_the_defect_Å": 1.74, "in_the_perfect_film": "O at 1.94, 1.96, 2.02 and 2.04 Å; nearest metal Zn at 2.75 Å", "moved_from_there_Å": 0.07, "in_the_perfect_film_in_r²SCAN": {"C_Q_MHz": 12.4, "η": 0.82}, "C_Q_MHz": {"r²SCAN": 11.6, "LAK": 11.8, "HSE06": 11.9}, "η": {"r²SCAN": 0.76, "LAK": 0.73, "HSE06": 0.76}}], "other_atoms_within_4_Å": {"columns": "the atom (and its neighbours), its distance from the defect in Å, C_Q in MHz in the perfect film in r²SCAN, the same here in r²SCAN, LAK and HSE06, and η here in r²SCAN", "rows": ["In 2 (5 O and 1 H, was 6 O) 2.00 156 -154 -152 -161 0.38", "In 8 (5 O, was 6 O) 2.50 177 213 211 222 0.55", "O 144 (In2Zn, was In2Zn2) 2.77 1.90 -2.26 -2.10 -2.48 0.79", "O 137 (InZn3) 2.80 3.53 4.18 3.97 4.32 0.36", "Zn 30 (4 O) 2.83 -14.6 14.9 15.1 15.1 0.67", "O 91 (Zn4) 2.84 -2.09 -1.99 -2.01 -1.99 0.25", "O 94 (InZn3) 2.87 -2.21 -2.12 -2.03 -2.26 0.05", "Zn 62 (4 O) 2.95 36.1 35.0 35.7 35.4 0.22", "O 113 (Zn4) 2.96 -2.52 -2.45 -2.35 -2.55 0.79", "Zn 15 (4 O) 3.04 8.1 8.5 8.7 8.8 0.29", "O 85 (In2Zn2) 3.12 -2.22 -2.42 -2.31 -2.54 0.89", "O 108 (In2Zn2) 3.13 4.50 4.58 4.36 4.77 0.59", "O 127 (InZn3) 3.18 2.58 2.68 2.55 2.75 0.32", "Zn 25 (4 O) 3.33 16.5 17.1 17.5 17.5 0.82", "In 5 (4 O) 3.35 251 200 197 211 0.51", "Zn 31 (4 O, was 5 O) 3.43 16.5 -16.1 -16.5 -16.6 0.93", "O 123 (InZn3) 3.43 -2.93 -2.95 -2.83 -3.00 0.22", "O 109 (InZn3) 3.51 -2.44 -2.34 -2.15 -2.53 0.10", "O 78 (InZn3) 3.55 1.02 1.13 1.14 1.16 0.57", "Zn 52 (4 O) 3.81 -23.8 -24.5 -25.0 -25.3 0.96", "Zn 28 (4 O) 3.90 -12.5 -12.0 -12.2 -12.4 0.63", "O 140 (InZn3) 3.98 -3.51 -3.63 -3.47 -3.82 0.47"]}, "run_times": ["r²SCAN ground state, with core levels and field gradients, in VASP, 2 runs (150 atoms): 516 to 694 s each on 16 vCPUs (AMD EPYC).", "LAK ground state, with core levels and field gradients, in VASP (150 atoms): 414 s on 16 vCPUs (AMD EPYC).", "HSE06 ground state, with core levels and field gradients, in VASP (150 atoms): 2,327 s on 16 vCPUs (Intel Xeon)."]}